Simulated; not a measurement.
{"formula": "Li2CuMgF6", "space_group": "P1", "property": "effective masses", "method": {"name": "r²SCAN without spin–orbit coupling or phonons, as the bare bands' conductivity masses, averaged over each edge's carriers at 300 K", "program": "The DFT code and BoltzTraP2 26.3.1"}, "notes": ["A carrier's mass is the harmonic mean over directions.", "The distance to the next band is the least at one k-point, among the states within 0.1 eV of the edge.", "A density-of-states mass is that of one band with both spins which would hold as many carriers.", "The moments are held in their order, which a real crystal may have lost at 300 K. Another order, even of nearly the same energy, can halve or double a heavy mass.", "Values are capped at 50 mₑ. A heavier mass is only rough, and the interpolation's noise can make it far too light.", "Coordinates of k are in the reciprocal axes of the conventional cell.", "The remaining notes are on the crystal's structure and ground state.", "r²SCAN can choose the wrong magnetic order, or give one to a crystal that really has none."], "caution": "Some of these results are doubtful; see the notes after them.", "structure": {"cell": {"a": 4.931, "b": 5.063, "c": 5.296, "alpha": 63.79, "beta": 89.76, "gamma": 61.97}, "sites": [["Li", "1a", 0, 0, 0], ["Li", "1a", 0.4949, 0.9857, 0.5051], ["Cu", "1a", 0.7153, 0.5604, 0.1238], ["Mg", "1a", 0.2126, 0.5594, 0.622], ["F", "1a", 0.1367, 0.0201, 0.3415], ["F", "1a", 0.2874, 0.0963, 0.8058], ["F", "1a", 0.456, 0.424, 0.3501], ["F", "1a", 0.608, 0.4399, 0.8535], ["F", "1a", 0.8115, 0.7345, 0.3437], ["F", "1a", 0.9346, 0.7354, 0.8515]], "relaxed_in": "r²SCAN", "starting_structure": "a calculated one from the Alexandria database"}, "values": {"electron_mass_mₑ": 28, "electron_masses_by_direction_mₑ": {"at 2° from c": 11, "at 16° from a": "over 50", "at 16° from the normal to the ac plane": "over 50"}, "electron_density_of_states_mass_mₑ": 20, "effective_density_of_conduction_states_at_300_K_per_cm3": 2.2e+21, "conduction_bottom_at": "zone-boundary point k = (0.5, 0, −0.5)", "distance_to_the_next_conduction_band_of_its_spin_eV": 3.81, "distance_to_the_conduction_bottom_of_the_other_spin_eV": 3.82, "hole_mass_mₑ": "over 50", "hole_masses_by_direction_mₑ": {"at 9° from [01−1]": 30, "at 13° from [1−10]": "over 50", "at 9° from [101]": "over 50"}, "hole_density_of_states_mass_mₑ": 21, "effective_density_of_valence_states_at_300_K_per_cm3": 2.4e+21, "valence_top_at": "zone-boundary point k = (0, 0.5, 0.5)", "distance_to_the_next_valence_band_of_its_spin_eV": 0.97, "distance_to_the_valence_top_of_the_other_spin_eV": 0.79}, "ground_state": {"method": "r²SCAN", "program": "dft", "energy_above_hull_meV_per_atom": 26, "magnetic_order": "ferromagnetic", "kind_of_order_is_decided_in_this_method": false}, "notes_on_the_results": {"notes": ["Electrons, whose edge lies at the zone-boundary point k = (0.5, 0, −0.5): 11.3 mₑ at 2° from c, 65 at 16° from a and 690 at 16° from the normal to the ac plane, with a harmonic mean of 28.5. Their density-of-states mass, that of one band with both spins which would hold as many carriers as all their valleys do, is 19.7 mₑ. At the edge's own wavevector, the next band of its spin lies 6.62 eV higher. Among the states within 0.1 eV of the edge, that vertical distance falls to about 3.81 eV. The other spin's edge lies about 3.82 eV higher.", "Holes, whose edge lies at the zone-boundary point k = (0, 0.5, 0.5): 30.4 mₑ at 9° from [01−1], 100 at 13° from [1−10] and 290 at 9° from [101], with a harmonic mean of 65. Their density-of-states mass, that of one band with both spins which would hold as many carriers as all their valleys do, is 20.8 mₑ. At the edge's own wavevector, the next band of its spin lies 1.12 eV lower. Among the states within 0.1 eV of the edge, that vertical distance falls to about 0.97 eV. The other spin's edge lies about 0.79 eV lower.", "The gap of these bands, 1.40 eV, is well under HSE06's, 4.86, but HSE06 can overstate the gaps of such compounds, so either may be the nearer.", "The remaining notes are on the crystal's structure and ground state.", "The magnetic order is undecided, since the lowest states are too close to rank with confidence.", "The gap depends on the order: in r²SCAN and on the same k-points, another state, with opposed spins and no net moment, has a gap that is 0.05 eV wider.", "Without a U, the gap in r²SCAN of a compound with moments on an open d shell can be several times too narrow."], "on_the_method": {"known_error": "We have no test on magnets or on bands as narrow as its electrons' and holes', whose masses depend strongly on the functional, and whose real carriers often hop as small polarons."}}, "run_times": {"this_property": ["r²SCAN single point with band energies, 5 runs (10 atoms, 384 k-points, spin-polarised): from 24 s (bands at 1 k-point) to 52 s (bands at 282 k-points) on 16 vCPUs, summing to 2.7 min.", "BoltzTraP2, band interpolation and Boltzmann transport (10 atoms, 2 bands, 282 irreducible k-points): 5 s on 4 vCPUs (AMD EPYC).", "Together these used 44 vCPU-minutes."]}}